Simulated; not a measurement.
{"formula": "Cs2Rb3KCl6", "space_group": "C2/m", "property": "spin–orbit splittings at the band edges", "method": {"name": "r²SCAN with spin–orbit coupling", "program": "dft", "known_error": "In our tests on 11 semiconductors with no atom heavier than tellurium, r²SCAN's split-off energies were typically 5% under the measured ones (in Carrier and Wei, arXiv:cond-mat/0403409), while its gaps are usually too narrow, and its spin splittings have had only one test against measurement (Sakano et al., arXiv:1205.3005)."}, "notes": ["The bands, and so the gap, were made self-consistent with spin–orbit coupling, with no atom moved.", "The crystal has an inversion, which with time reversal keeps every level twofold, so no band's spins are split.", "The remaining notes are on the crystal's structure and ground state.", "The gap of a halide in r²SCAN+rVV10 is typically 25 to 35% too narrow, by our tests."], "structure": {"cell": {"a": 20.433, "b": 4.674, "c": 9.422, "beta": 103.32}, "sites": [["Cs", "4i", 0.3344, 0, 0.1663], ["Rb", "2a", 0, 0, 0], ["Rb", "4i", 0.3322, 0, 0.6613], ["K", "2c", 0, 0, 0.5], ["Cl", "4i", 0.1622, 0, 0.572], ["Cl", "4i", 0.1625, 0, 0.0965], ["Cl", "4i", 0.4957, 0, 0.7378]], "relaxed_in": "r²SCAN+rVV10", "starting_structure": "a calculated one from the Alexandria database"}, "values": {"r²SCAN_gap_without_the_coupling_eV": 5.61, "r²SCAN_gap_with_the_coupling_eV": 5.57, "valence_top_at": "Γ", "conduction_bottom_at": "Γ", "valence_spin_splitting_meV": 0, "valence_spin_splitting_coefficient_α_eV_Å": 0, "conduction_spin_splitting_meV": 0, "conduction_spin_splitting_coefficient_α_eV_Å": 0}, "ground_state": {"method": "r²SCAN+rVV10", "program": "dft", "energy_above_hull_meV_per_atom": 28, "magnetic_order": "none"}, "notes_on_the_results": {"notes": ["Without the coupling, neither edge is a threefold level that lies clear of the other bands, so no split-off energy is given."]}, "run_times": {"this_property": ["r²SCAN single point, 2 runs (12 atoms): 11 s (25 k-points) and 25 s (96 k-points) on 4 vCPUs (Intel Xeon).", "r²SCAN single point with band energies (12 atoms, 25 k-points, bands at 74 k-points): 15 s on 16 vCPUs (Intel Xeon).", "r²SCAN single point with band energies (12 atoms, 25 k-points, bands at 5 k-points): 17 s on 4 vCPUs (Intel Xeon).", "r²SCAN+SOC single point with band energies (12 atoms, 25 k-points, with a search for the band edges over many further k-points): 29 s on 16 vCPUs (Intel Xeon).", "Together these used 15 vCPU-minutes."]}}